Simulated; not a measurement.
{"formula": "Ni7AlSb2As2", "space_group": "I4/mmm", "property": "orbital make-up of the electronic states", "method": {"name": "r²SCAN, with Löwdin's projections of the states", "program": "our DFT code", "known_error": "In our tests on 61 crystals, our DFT code and VASP agreed within 0.05 eV on a centre and 1 point on a share nine times in ten, but another choice of orbitals often changes a share by 10 to 60% of itself, and typically moves a centre by 0.1 eV, or by 0.3 for an early metal's d and 0.7 for a metal's p."}, "notes": ["Our DFT code projects the states on free atoms' orbitals, made orthogonal by Löwdin's method, and our own script averages over energy, so counts and shares are approximate.", "A shell's centre is the mean energy of the middle 80% of its filled states, over all its element's atoms, and its marks are the means around their 10% and 90% points. Its count includes its share of the bonds, so a formally empty shell has one too.", "Energies are from the Fermi level, and states are counted down to −12 eV, or −17 for Al 3p, Sb 5s, Sb 5p, As 4s and As 4p. A shell may have gaps between its marks, so its centre is a mean and needn't be a level. Weight in a distant band can pull a mark far out, and the centre too.", "Densities of states are of both spins, and are converged to about 5%, except beside narrow peaks and in dips. Those at the Fermi level are averaged over about 0.1 eV, so beside a steep edge they take in its tail.", "The rest of the states lies in shells that aren't named, such as most elements' outer s, or in no orbital, as between the atoms. Most metals' empty p shells aren't projected on, so their neighbours' counts and shares take in part of that weight.", "These states are calculated without spin–orbit coupling, which would split Sb 5p."], "values": {"filled_shells": {"Ni 3d": {"electrons_per_atom": 8.9, "centre_eV": -2.08, "lower_mark_eV": -3.8, "upper_mark_eV": -0.8}, "Al 3p": {"electrons_per_atom": 2.5, "centre_eV": -4.0, "lower_mark_eV": -6.8, "upper_mark_eV": -1.4}, "Sb 5s": {"electrons_per_atom": 1.8, "centre_eV": -9.6, "lower_mark_eV": -12.1, "upper_mark_eV": -4.0}, "Sb 5p": {"electrons_per_atom": 3.3, "centre_eV": -3.77, "lower_mark_eV": null, "upper_mark_eV": -1.0}, "As 4s": {"electrons_per_atom": 1.7, "centre_eV": -11.45, "lower_mark_eV": -12.5, "upper_mark_eV": -6.0}, "As 4p": {"electrons_per_atom": 3.7, "centre_eV": -3.75, "lower_mark_eV": -5.8, "upper_mark_eV": -0.9}}, "states_at_the_fermi_level_per_eV_per_atom": 0.32, "mean_states_per_eV_per_atom_in_ranges_from_the_fermi_level": {"−1.5 to 0 eV": 1.28, "−0.3 to 0 eV": 0.44, "0 to 0.3 eV": 0.31, "0 to 1.5 eV": 0.42}, "shares_at_the_fermi_level_percent": {"Ni 3d": 52, "Sb 5p": 17, "As 4p": 14, "Sb 5s": 4, "Al 3p": 3, "As 4s": 1, "the rest": 9}, "states_at_the_fermi_level_per_eV_per_atom_of_its_element": {"Ni 3d": 0.29, "Al 3p": 0.099, "Sb 5s": 0.069, "Sb 5p": 0.34, "As 4s": 0.012, "As 4p": 0.28}}, "structure": {"cell": {"a": 3.588, "c": 28.146}, "sites": [["Ni", "2a", 0, 0, 0], ["Ni", "4e", 0, 0, 0.1955], ["Ni", "8g", 0, 0.5, 0.062], ["Al", "2b", 0, 0, 0.5], ["Sb", "4e", 0, 0, 0.288], ["As", "4e", 0, 0, 0.113]], "relaxed_in": "r²SCAN", "starting_structure": "a calculated one from the Alexandria database"}, "ground_state": {"method": "r²SCAN", "program": "our DFT code", "energy_above_hull_meV_per_atom": 55, "magnetic_order": "none"}, "notes_on_the_results": {"notes": ["Part of Sb 5p lies far down, among the s bands, which pull its lower mark down to −7.4 eV, so that isn't given as a value.", "Within 1.5 eV of the Fermi level the density of states, per eV and atom and averaged over about 0.1 eV, is highest (2.09) at −1.45 eV. Within 1.5 eV of the Fermi level it is lowest (0.31) at +0.20 eV."]}, "run_times": {"this_property": ["Our DFT code, r²SCAN single point with density of states (12 atoms, 10×10×10 k-mesh, 18×18×18 k-mesh for the density of states): 40 s on 16 vCPUs (AMD EPYC)."]}}